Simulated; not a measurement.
{"formula": "Ba2GeO4", "space_group": "P2_1/c", "property": "point defect", "of": {"defect": "Sb on Ge's site"}, "method": {"name": "DD-RSH-CAM supercell at one k-point, with the atoms held where r²SCAN left them after a search in PBEsol, and corrected for its size", "program": "VASP 6.6.1, with our DFT code for the band gap and the permittivities, and pydefect 0.10.1 for the correction", "known_error": "Seventeen donors' levels were 0.19 eV from measured ones on average, but the six deeper than 0.1 eV were 0.4 off and the worst 1.7."}, "notes": ["Charges from +1 to −3 were calculated, in a supercell of 56 atoms whose images lie 9.7 Å apart. There, at one mean-value k-point, away from Γ, VASP relaxed 22 defect structures with PBEsol, and then, with r²SCAN, the best at each charge that the defect held. A relaxation stops, often at its first step in the second functional, once it is predicted to gain under 4 meV more in the first or 8 meV in the second, and that gain is counted. One that runs out of steps may have up to 50 meV left. The size correction (after Kumagai and Oba) uses a static permittivity of 13 to 21 by axis.", "Only the nearest neighbours are listed, so longer bonds may be left out.", "The remaining notes are on the crystal's structure and ground state.", "The gap in r²SCAN is typically 20 to 30% too narrow, by our tests."], "caution": "Some of these results are doubtful; see the notes after them.", "structure": {"cell": {"a": 6.01, "b": 7.61, "c": 11.832, "beta": 118.13}, "sites": [["Ba", "4e", 0.0355, -0.0012, 0.3028], ["Ba", "4e", 0.3192, 0.658, 0.5793], ["Ge", "4e", 0.336, 0.2209, 0.5805], ["O", "4e", 0.1459, 0.1805, 0.1399], ["O", "4e", 0.231, 0.1826, 0.9269], ["O", "4e", 0.299, 0.5074, 0.073], ["O", "4e", 0.3457, 0.7222, 0.3249]], "relaxed_in": "r²SCAN", "starting_structure": "a calculated one from the Alexandria database"}, "values": {"host_band_gap_eV": 7.56, "stable_charges": [1, -1, -2, -3], "transition_levels": [{"charges": "+1/-1", "above_valence_band_eV": 4.92, "below_conduction_band_eV": 2.64}, {"charges": "-1/-2", "above_valence_band_eV": 6.51, "below_conduction_band_eV": 1.05}, {"charges": "-2/-3", "above_valence_band_eV": 6.58, "below_conduction_band_eV": 0.98}]}, "ground_state": {"method": "r²SCAN", "program": "our DFT code", "energy_above_hull_meV_per_atom": 0, "magnetic_order": "none"}, "notes_on_the_results": {"notes": ["VASP then ran DD-RSH-CAM on five of the defect's structures and on the perfect cell, with the atoms held. Those are the states that were stable in r²SCAN or might become so, and the hybrid hasn't tested any other charge. The valence-band top is the perfect cell's highest level, moved by r²SCAN's step from its k-point to the true top, and the gap of 7.6 eV is DD-RSH-CAM's by our DFT code. DD-RSH-CAM's share of exact exchange falls from 100% at short range to 29% at long range, which is the inverse of the crystal's electronic permittivity, and is half way between at 0.3 Å.", "As the Fermi level rises through the gap, the defect's charge goes from +1 to −1, then −2, then −3. (+1/−1) lies 4.92 eV above the valence-band top and 2.64 eV below the conduction-band bottom. It takes more than one electron at once (negative U), and there the charge 0 lies 0.12 eV higher. (−1/−2) lies 6.51 eV above the valence-band top and 1.05 eV below the conduction-band bottom. (−2/−3) lies 6.58 eV above the valence-band top and 0.98 eV below the conduction-band bottom.", "Counting from the valence-band top, the study from r²SCAN's energies, in HSE06's gap of 5.8 eV, has (+1/−1) at 3.39 eV; (−1/−2) at 5.19 eV; (−2/−3) at 5.59 eV. That puts (+1/−1) 2.44 eV, (−1/−2) 0.63 eV and (−2/−3) 0.23 eV below HSE06's conduction-band bottom.", "At a charge of +1, it has 4 O at 1.86 to 1.89 Å, where Ge had 4 O at 1.75 to 1.78 Å. At a charge of −1, it has 3 O at 1.95 to 1.99 Å, where Ge had 4 O at 1.75 to 1.78 Å (of which 1 O is now 2.44 Å away), and lies 0.5 Å off the site, and one O atom has moved 1.7 Å off its site. At a charge of −2, with one unpaired electron and 71% of the atoms' spin on one Sb and two O, it has 3 O at 2.02 to 2.08 Å, where Ge had 4 O at 1.75 to 1.78 Å (of which 1 O is now 2.48 Å away), and lies 0.5 Å off the site, and one O atom has moved 1.7 Å off its site. At a charge of −3, it has 3 O at 2.02 to 2.26 Å, where Ge had 4 O at 1.75 to 1.78 Å (of which 1 O is now 3.25 Å away), and lies 0.5 Å off the site, and one O atom has moved 1.8 Å away from the defect's site.", "At a charge of −1, DD-RSH-CAM leaves a force of 1.8 eV/Å, net of any in the perfect cell, on an atom, so that state might gain up to some tenths of an eV by relaxing.", "The charge −2 is stable by only 0.04 eV, which is within this method's error, so it may not be stable at all. In the study in r²SCAN, the last electron at a charge of −2 and −3 is bound hardly more deeply, if at all, than one that traps itself in the perfect crystal, which gains 0.62 eV with its self-interaction avoided. So it may belong or pass to the host, and those charges may not be stable. In our tests on nine oxides of Zn, Cd or main-group metals, DD-RSH-CAM's gap was always wider than the measured one, by 0.7 eV on average. So this gap may be too wide, and levels may lie nearer one edge or both than is given."]}, "run_times": {"this_property": ["Our DFT code, r²SCAN DFPT permittivity and Born charges with their ground state (28 atoms, 24 k-points, further k-points of its own for the field's response): 26 s on 16 vCPUs (AMD EPYC).", "Our DFT code, RPA@r²SCAN dielectric matrix at one q-point with its ground state (28 atoms, 2 k-points, 1,991 empty bands, 150 eV screening cutoff): 1.7 min on 16 vCPUs (Intel Xeon).", "Our DFT code, DD-RSH-CAM single point (28 atoms, 12 k-points): 86 s on 16 vCPUs (Intel Xeon).", "Our DFT code, DD-RSH-CAM's screened stand-in single point with band energies (28 atoms, 12 k-points, bands at 1 k-point): 2.1 min on 16 vCPUs (Intel Xeon).", "Our DFT code, r²SCAN single point (28 atoms, 24 k-points): 15 s on 4 vCPUs (AMD EPYC).", "Our DFT code, HSE06 single point with band energies (28 atoms, 12 k-points, bands at 1 k-point): 2.2 min on 16 vCPUs (AMD EPYC).", "Our DFT code, r²SCAN single point with band energies (28 atoms, 40 k-points, bands at 4 k-points): 11 s on 16 vCPUs (AMD EPYC).", "Our DFT code, r²SCAN DFPT Γ-point phonons, permittivity and Born charges with their ground state (28 atoms, 24 k-points, further k-points of its own for the field's response): 2.0 min on 16 vCPUs (AMD EPYC).", "pydefect, finite-size charge corrections, 27 runs: 2 s each on 4 vCPUs, summing to 54 s.", "Its runs, timed or not, include those on the perfect crystal, and the semilocal search for the defect's structures."]}}